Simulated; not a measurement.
{"formula": "SrCoSbO5", "space_group": "C2/c", "property": "infrared spectrum", "method": {"name": "r²SCAN+U (U = 2.3 eV on Co), from the harmonic vibrations at Γ and the Born charges, with those charges from Berry phases, and with the electronic permittivity in HSE06", "program": "dft", "known_error": "In our tests of r²SCAN on 200 measured infrared and Raman lines of 41 crystals, half of the frequencies were within 1.6% and nine in ten within 7%, soft ones worst, but no intensity was compared with a measurement; none of those tests was on a magnet."}, "notes": ["In our tests HSE06's electronic permittivity was 5% below the measured one in MnO, and 7 to 25% below PBEsol+U's in four oxides.", "By symmetry, the optical modes are 9Ag + 12Bg, seen in Raman spectra alone; and 11Au + 13Bu, seen in infrared spectra alone.", "Only a few kinds of bond are examined in naming a mode's motion, so it may also stretch others.", "The lines are at their harmonic, transverse frequencies. Stability away from Γ wasn't calculated. Intensities are areas, averaged over directions and for a mole of the formula as it's written. A relative one has the largest as 100, and is null where symmetry forbids the line. Brackets give the direction of the field that is absorbed. Only the main shares of the kinetic energy are given.", "The values leave out spin–orbit coupling.", "The remaining notes are on the crystal's structure and ground state.", "In our tests on oxides, the gap in r²SCAN with a U missed measured ones by 0.5 eV on average, and was about as often too wide as too narrow.", "r²SCAN+U can choose the wrong magnetic order, or give one to a crystal that really has none."], "caution": "Some of these results are doubtful; see the notes after them.", "structure": {"cell": {"a": 6.695, "b": 9.399, "c": 7.34, "beta": 111.77}, "sites": [["Sr", "4e", 0, 0.334, 0.25], ["Co", "4e", 0, 0.6823, 0.25], ["Sb", "4a", 0, 0, 0], ["O", "4e", 0, 0.0721, 0.25], ["O", "8f", 0.0955, 0.1951, 0.5988], ["O", "8f", 0.1908, 0.4426, 0.9256]], "relaxed_in": "r²SCAN+U (U = 2.3 eV on Co)", "starting_structure": "a calculated one from the Alexandria database"}, "values": {"infrared_active_lines": 24, "strongest_line_cm-1": 627, "its_intensity_km_per_mol": 953, "total_intensity_km_per_mol": 7006, "highest_polar_longitudinal_frequency_cm-1": 819, "lines": [{"frequency_cm-1": 50, "symmetry": "Bg", "relative_intensity": null, "raman_active": true, "kinetic_energy": "Sr 91%"}, {"frequency_cm-1": 59, "symmetry": "Bu (⊥ b)", "relative_intensity": 10, "raman_active": false, "kinetic_energy": "Sr 68%, Sb 19%"}, {"frequency_cm-1": 81, "symmetry": "Bg", "relative_intensity": null, "raman_active": true, "kinetic_energy": "O 71%, Co 29%"}, {"frequency_cm-1": 116, "symmetry": "Bu (⊥ b)", "relative_intensity": 9, "raman_active": false, "kinetic_energy": "Sb 43%, Co 29%"}, {"frequency_cm-1": 132, "symmetry": "Ag", "relative_intensity": null, "raman_active": true, "kinetic_energy": "Sr 62%, O 23%, Co 15%"}, {"frequency_cm-1": 142, "symmetry": "Bg", "relative_intensity": null, "raman_active": true, "kinetic_energy": "Sr 56%, Co 37%"}, {"frequency_cm-1": 144, "symmetry": "Au (∥ b)", "relative_intensity": 0, "raman_active": false, "kinetic_energy": "Sb 55%, O 19%, Sr 18%"}, {"frequency_cm-1": 166, "symmetry": "Bu (⊥ b)", "relative_intensity": 8, "raman_active": false, "kinetic_energy": "Sr 43%, O 22%, Sb 19%"}, {"frequency_cm-1": 195, "symmetry": "Bg", "relative_intensity": null, "raman_active": true, "kinetic_energy": "Co 49%, Sr 41%"}, {"frequency_cm-1": 197, "symmetry": "Bu (⊥ b)", "relative_intensity": 12, "raman_active": false, "kinetic_energy": "O 46%, Co 32%, Sb 19%"}, {"frequency_cm-1": 205, "symmetry": "Au (∥ b)", "relative_intensity": 4, "raman_active": false, "kinetic_energy": "Sr 49%, Sb 31%, O 17%"}, {"frequency_cm-1": 211, "symmetry": "Bg", "relative_intensity": null, "raman_active": true, "kinetic_energy": "O 88%"}, {"frequency_cm-1": 215, "symmetry": "Bu (⊥ b)", "relative_intensity": 20, "raman_active": false, "kinetic_energy": "Sb 31%, Co 30%, O 29%"}, {"frequency_cm-1": 216, "symmetry": "Ag", "relative_intensity": null, "raman_active": true, "kinetic_energy": "Co 39%, O 30%, Sr 30%"}, {"frequency_cm-1": 255, "symmetry": "Au (∥ b)", "relative_intensity": 11, "raman_active": false, "kinetic_energy": "O 65%, Co 26%"}, {"frequency_cm-1": 255, "symmetry": "Ag", "relative_intensity": null, "raman_active": true, "kinetic_energy": "O 84%"}, {"frequency_cm-1": 262, "symmetry": "Au (∥ b)", "relative_intensity": 3, "raman_active": false, "kinetic_energy": "Sb 62%, O 31%"}, {"frequency_cm-1": 268, "symmetry": "Bu (⊥ b)", "relative_intensity": 17, "raman_active": false, "kinetic_energy": "O 75%, Sb 21%"}, {"frequency_cm-1": 271, "symmetry": "Bg", "relative_intensity": null, "raman_active": true, "kinetic_energy": "O 57%, Co 43%"}, {"frequency_cm-1": 292, "symmetry": "Bu (⊥ b)", "relative_intensity": 16, "raman_active": false, "kinetic_energy": "O 70%, Sb 22%"}, {"frequency_cm-1": 297, "symmetry": "Bu (⊥ b)", "relative_intensity": 100, "raman_active": false, "kinetic_energy": "O 76%"}, {"frequency_cm-1": 300, "symmetry": "Au (∥ b)", "relative_intensity": 40, "raman_active": false, "kinetic_energy": "O 53%, Sb 33%"}, {"frequency_cm-1": 317, "symmetry": "Ag", "relative_intensity": null, "raman_active": true, "kinetic_energy": "O 99%"}, {"frequency_cm-1": 360, "symmetry": "Bg", "relative_intensity": null, "raman_active": true, "kinetic_energy": "O 91%"}, {"frequency_cm-1": 375, "symmetry": "Au (∥ b)", "relative_intensity": 34, "raman_active": false, "kinetic_energy": "O 79%"}, {"frequency_cm-1": 379, "symmetry": "Bu (⊥ b)", "relative_intensity": 6, "raman_active": false, "kinetic_energy": "O 75%"}, {"frequency_cm-1": 397, "symmetry": "Ag", "relative_intensity": null, "raman_active": true, "kinetic_energy": "O 75%, Co 25%"}, {"frequency_cm-1": 403, "symmetry": "Bg", "relative_intensity": null, "raman_active": true, "kinetic_energy": "O 90%"}, {"frequency_cm-1": 416, "symmetry": "Au (∥ b)", "relative_intensity": 0, "raman_active": false, "kinetic_energy": "O 73%, Sb 18%"}, {"frequency_cm-1": 420, "symmetry": "Bu (⊥ b)", "relative_intensity": 83, "raman_active": false, "kinetic_energy": "O 57%, Co 22%, Sb 21%"}, {"frequency_cm-1": 440, "symmetry": "Ag", "relative_intensity": null, "raman_active": true, "kinetic_energy": "O 99%"}, {"frequency_cm-1": 447, "symmetry": "Bg", "relative_intensity": null, "raman_active": true, "kinetic_energy": "O 91%"}, {"frequency_cm-1": 450, "symmetry": "Au (∥ b)", "relative_intensity": 0, "raman_active": false, "kinetic_energy": "O 79%"}, {"frequency_cm-1": 471, "symmetry": "Au (∥ b)", "relative_intensity": 76, "raman_active": false, "kinetic_energy": "O 73%, Sb 26%"}, {"frequency_cm-1": 492, "symmetry": "Ag", "relative_intensity": null, "raman_active": true, "kinetic_energy": "O 99%"}, {"frequency_cm-1": 512, "symmetry": "Bg", "relative_intensity": null, "raman_active": true, "kinetic_energy": "O 97%", "motion": "stretches Sb–O and Co–O"}, {"frequency_cm-1": 574, "symmetry": "Bu (⊥ b)", "relative_intensity": 51, "raman_active": false, "kinetic_energy": "O 94%", "motion": "stretches Sb–O and Co–O"}, {"frequency_cm-1": 581, "symmetry": "Ag", "relative_intensity": null, "raman_active": true, "kinetic_energy": "O 91%", "motion": "stretches Co–O"}, {"frequency_cm-1": 608, "symmetry": "Bg", "relative_intensity": null, "raman_active": true, "kinetic_energy": "O 93%", "motion": "stretches Sb–O and Co–O"}, {"frequency_cm-1": 627, "symmetry": "Au (∥ b)", "relative_intensity": 100, "raman_active": false, "kinetic_energy": "O 91%", "motion": "stretches Sb–O and Co–O"}, {"frequency_cm-1": 650, "symmetry": "Bu (⊥ b)", "relative_intensity": 97, "raman_active": false, "kinetic_energy": "O 91%", "motion": "stretches Co–O and Sb–O"}, {"frequency_cm-1": 734, "symmetry": "Au (∥ b)", "relative_intensity": 3, "raman_active": false, "kinetic_energy": "O 96%", "motion": "stretches Sb–O and Co–O"}, {"frequency_cm-1": 735, "symmetry": "Ag", "relative_intensity": null, "raman_active": true, "kinetic_energy": "O 100%", "motion": "stretches Sb–O and Co–O"}, {"frequency_cm-1": 762, "symmetry": "Bu (⊥ b)", "relative_intensity": 34, "raman_active": false, "kinetic_energy": "O 94%", "motion": "stretches Sb–O"}, {"frequency_cm-1": 808, "symmetry": "Bg", "relative_intensity": null, "raman_active": true, "kinetic_energy": "O 97%", "motion": "stretches Sb–O"}]}, "ground_state": {"method": "r²SCAN+U", "program": "dft", "energy_above_hull_meV_per_atom": 57, "magnetic_order": "antiferromagnetic"}, "notes_on_the_results": {"notes": ["The second strongest line, at 297 cm⁻¹, is 100% as strong as the strongest, so a small error could make them change places.", "The Born charges, as means over directions and each element's atoms, are 2.53 for Sr, 3.21 for Co, 5.60 for Sb and −2.27 for O. A line's dipole needn't follow from the mean Born charges, since their principal values run from 4.31 to 6.75 for Sb and from −3.79 to −1.34 for O."]}, "run_times": {"this_property": ["r²SCAN+U finite-difference Γ-point phonons with their ground state (32 atoms, 40 k-points, spin-polarised): 10 min on 16 vCPUs (AMD EPYC).", "r²SCAN+U single point with Berry-phase polarisation, 25 runs (32 atoms, 60 k-points, spin-polarised): 15 to 75 s each on 16 vCPUs (AMD EPYC), summing to 22 min.", "HSE06 single point (32 atoms, 12 k-points, spin-polarised): 10 min on 16 vCPUs (AMD EPYC).", "HSE06 DFPT permittivity and Born charges with their ground state (32 atoms, 12 k-points, further k-points of its own for the field's response, spin-polarised): 6.6 min on 32 vCPUs (AMD EPYC).", "Together these used 15 vCPU-hours."]}}